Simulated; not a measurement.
{"formula": "HfPdAuIn", "space_group": "F-43m", "property": "orbital make-up of the electronic states", "method": {"name": "r²SCAN, with Löwdin's projections of the states", "program": "our DFT code", "known_error": "In our tests on 61 crystals, our DFT code and VASP agreed within 0.05 eV on a centre and 1 point on a share nine times in ten, but another choice of orbitals often changes a share by 10 to 60% of itself, and typically moves a centre by 0.1 eV, or by 0.3 for an early metal's d and 0.7 for a metal's p."}, "notes": ["Our DFT code projects the states on free atoms' orbitals, made orthogonal by Löwdin's method, and our own script averages over energy, so counts and shares are approximate.", "A shell's centre is the mean energy of the middle 80% of its filled states, over all its element's atoms, and its marks are the means around their 10% and 90% points. Its count includes its share of the bonds, so a formally empty shell has one too.", "Energies are from the Fermi level, and states are counted down to −12 eV, or −17 for Hf 5d, In 5s and In 5p. A shell may have gaps between its marks, so its centre is a mean and needn't be a level. Weight in a distant band can pull a mark far out, and the centre too.", "Densities of states are of both spins, and are converged to about 5%, except beside narrow peaks and in dips. Those at the Fermi level are averaged over about 0.1 eV, so beside a steep edge they take in its tail.", "The rest of the states lies in shells that aren't named, such as most elements' outer s, or in no orbital, as between the atoms. Most metals' empty p shells aren't projected on, so their neighbours' counts and shares take in part of that weight.", "These states are calculated without spin–orbit coupling, which would split Au 5d, Hf 5d and In 5p."], "structure": {"cell": {"a": 6.639}, "sites": [["Hf", "4a", 0, 0, 0], ["Pd", "4c", 0.25, 0.25, 0.25], ["Au", "4d", 0.75, 0.75, 0.75], ["In", "4b", 0.5, 0.5, 0.5]], "relaxed_in": "r²SCAN", "starting_structure": "a calculated one from the Alexandria database"}, "values": {"filled_shells": {"Hf 5d": {"electrons_per_atom": 3.0, "centre_eV": -2.91, "lower_mark_eV": -6.5, "upper_mark_eV": -0.3}, "Pd 4d": {"electrons_per_atom": 9.3, "centre_eV": -3.38, "lower_mark_eV": -4.8, "upper_mark_eV": -2.0}, "Au 5d": {"electrons_per_atom": 9.5, "centre_eV": -5.58, "lower_mark_eV": -6.4, "upper_mark_eV": -3.8}, "In 5s": {"electrons_per_atom": 1.1, "centre_eV": -6.69, "lower_mark_eV": -8.9, "upper_mark_eV": -2.0}, "In 5p": {"electrons_per_atom": 2.6, "centre_eV": -3.53, "lower_mark_eV": -6.8, "upper_mark_eV": -0.6}}, "states_at_the_fermi_level_per_eV_per_atom": 0.39, "mean_states_per_eV_per_atom_in_ranges_from_the_fermi_level": {"−1.5 to 0 eV": 0.49, "−0.3 to 0 eV": 0.49, "0 to 0.3 eV": 0.32, "0 to 1.5 eV": 0.33}, "shares_at_the_fermi_level_percent": {"Hf 5d": 50, "In 5p": 19, "Pd 4d": 13, "Au 5d": 7, "In 5s": 2, "the rest": 10}, "states_at_the_fermi_level_per_eV_per_atom_of_its_element": {"Hf 5d": 0.78, "Pd 4d": 0.2, "Au 5d": 0.11, "In 5s": 0.024, "In 5p": 0.29}}, "ground_state": {"method": "r²SCAN", "program": "our DFT code", "energy_above_hull_meV_per_atom": 68, "magnetic_order": "none"}, "notes_on_the_results": {"notes": ["Within 1.5 eV of the Fermi level the density of states, per eV and atom and averaged over about 0.1 eV, is highest (0.58) at the lower end of that range. Within 1.5 eV of the Fermi level it is lowest (0.24) at +0.55 eV."]}, "run_times": {"this_property": ["Our DFT code, r²SCAN single point with density of states (4 atoms, 9×9×9 k-mesh, 17×17×17 k-mesh for the density of states): 19 s on 4 vCPUs (AMD EPYC)."]}}